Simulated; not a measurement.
{"formula": "ScZr2Ni9", "space_group": "R-3m", "property": "orbital make-up of the electronic states", "method": {"name": "r²SCAN, with Löwdin's projections of the states", "program": "our DFT code", "known_error": "In our tests on 61 crystals, our DFT code and VASP agreed within 0.05 eV on a centre and 1 point on a share nine times in ten, but another choice of orbitals often changes a share by 10 to 60% of itself, and typically moves a centre by 0.1 eV, or by 0.3 for an early metal's d and 0.7 for a metal's p."}, "notes": ["Our DFT code projects the states on free atoms' orbitals, made orthogonal by Löwdin's method, and our own script averages over energy, so counts and shares are approximate.", "A shell's centre is the mean energy of the middle 80% of its filled states, over all its element's atoms, and its marks are the means around their 10% and 90% points. Its count includes its share of the bonds, so a formally empty shell has one too.", "Energies are from the Fermi level, and states are counted down to −12 eV, or −17 for Sc 3d and Zr 4d. A shell may have gaps between its marks, so its centre is a mean and needn't be a level. Weight in a distant band can pull a mark far out, and the centre too.", "Densities of states are of both spins, and are converged to about 5%, except beside narrow peaks and in dips. Those at the Fermi level are averaged over about 0.1 eV, so beside a steep edge they take in its tail.", "The rest of the states lies in shells that aren't named, such as most elements' outer s, or in no orbital, as between the atoms. Most metals' empty p shells aren't projected on, so their neighbours' counts and shares take in part of that weight.", "The d shell of Sc is wide enough to take in part of the neighbours' states, so its weight in the filled states and at the Fermi level can be too high."], "caution": "The crystal's structure or ground state is in some doubt; see the notes after the results.", "values": {"filled_shells": {"Sc 3d": {"electrons_per_atom": 1.8, "centre_eV": -2.31, "lower_mark_eV": -4.6, "upper_mark_eV": -0.3}, "Zr 4d": {"electrons_per_atom": 3.2, "centre_eV": -2.79, "lower_mark_eV": -4.8, "upper_mark_eV": -0.7}, "Ni 3d": {"electrons_per_atom": 8.8, "centre_eV": -2.09, "lower_mark_eV": -3.7, "upper_mark_eV": -0.6}}, "states_at_the_fermi_level_per_eV_per_atom": 0.86, "mean_states_per_eV_per_atom_in_ranges_from_the_fermi_level": {"−1.5 to 0 eV": 1.78, "−0.3 to 0 eV": 1.28, "0 to 0.3 eV": 0.6, "0 to 1.5 eV": 0.81}, "shares_at_the_fermi_level_percent": {"Ni 3d": 74, "Zr 4d": 10, "Sc 3d": 4, "the rest": 12}, "states_at_the_fermi_level_per_eV_per_atom_of_its_element": {"Sc 3d": 0.43, "Zr 4d": 0.52, "Ni 3d": 0.85}}, "structure": {"cell": {"a": 4.791, "c": 23.595}, "sites": [["Sc", "3a", 0, 0, 0], ["Zr", "6c", 0, 0, 0.1373], ["Ni", "3b", 0, 0, 0.5], ["Ni", "6c", 0, 0, 0.3337], ["Ni", "18h", 0.1648, 0.8352, 0.2495]], "relaxed_in": "r²SCAN", "starting_structure": "a calculated one from the Alexandria database"}, "ground_state": {"method": "r²SCAN", "program": "our DFT code", "energy_above_hull_meV_per_atom": 52, "magnetic_order": "ferromagnetic", "kind_of_order_is_decided_in_this_method": false}, "notes_on_the_results": {"notes": ["Within 1.5 eV of the Fermi level the density of states, per eV and atom and averaged over about 0.1 eV, is highest (2.52) at −1.25 eV. Within 1.5 eV of the Fermi level it is lowest (0.55) at +0.15 eV.", "The remaining notes are on the crystal's structure and ground state.", "Another structure of this formula, one from Alexandria in space group P4/mmm, lies 25 meV per atom below the crystal.", "The magnetic order is undecided, since the lowest states are too close to rank with confidence. DFT often gives a metal weak moments that the real one lacks, so this one's may not be real."]}, "run_times": {"this_property": ["Our DFT code, r²SCAN single point with density of states (12 atoms, 9×9×9 k-mesh, 16×16×16 k-mesh for the density of states, spin-polarised): 2.2 min on 16 vCPUs (Intel Xeon)."]}}